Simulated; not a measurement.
{"film": "amorphous In₂O₃", "defect": "an oxygen vacancy", "method": "Plane-wave PAW DFT in VASP 6.6.1, with the potentials In_d, Ga_d_GW, Zn, O and H, at 450 eV, in a periodic amorphous cell of about 72 metal atoms, made self-consistent at the one k-point (¼, ¼, ¼). Each run begins with a rough one in PBEsol, which in a charged cell gives a BRMIX warning, as it starts from neutral atoms. Every run is a single point at a structure that r²SCAN relaxed in our DFT code, in a cell that a learned potential had quenched. A defect's structure is a minimum from a search about one site. It needn't be the lowest there, nor its charge the stable one. The cell has one defect for about 100 O, and a uniform background cancels any charge. Its O are matched to the perfect film's by the least movement, which also names any vacant site, and a distance from the defect is from the nearest of that site and its H. r²SCAN and LAK are meta-GGAs, and HSE06 is a screened hybrid. A quadrupole coupling, as NMR sees it, is C_Q = eQV_zz/h, where V_zz is the largest principal value in size of the electric field gradient at the nucleus, with the atoms at rest and no spin. η is that tensor's asymmetry, from 0 to 1, and near 1 the sign of C_Q means little. Q is 2.85783 for ²H, −25.58 for ¹⁷O, 772 for ¹¹⁵In, 107 for ⁷¹Ga and 122 for ⁶⁷Zn, in mb (Pyykkö, Mol. Phys. 116, 1328, 2018), the last good to 8%. The cores are frozen, so their polarisation is left out. The atoms described are any H, any hydroxyl's O, the nearest metal to any H on metal and, where electrons are trapped, the nearby metal or pair of metals whose spheres gain most s electrons in r²SCAN. Beside an H, those must also match the metals that hold the electrons in our DFT code. If that leaves no O or no metal, the most changed one is added, which is that within 4 Å whose 1s level the defect moves most, up or down. In, Ga and Zn count as bonded to O within 2.65, 2.35 and 2.5 Å, and to H within 2.45, 2.2 and 2.25, and H to O within 1.3.", "film's_making": "The film is modelled by 7 cubic, periodic and stoichiometric cells of 180 atoms, with no surface and no hydrogen of their own. A learned potential cooled each from a melt, at 30 K/ps from 1,900 to 700 K, at no pressure. Most compositions were cooled more slowly, but those like this one then tend to crystallise. 5 more of this film's cells were dropped for beginning to crystallise. r²SCAN relaxed the cells to zero pressure, though a cube keeps a shear stress of about 1 GPa, and aged them: it put a vacancy (neutral, and +2) or a proton at each O, or a hydride beside each metal atom, relaxed, undid that and relaxed again, and kept any form that was over 0.04 eV lower with no O–O or metal–metal bond. A wider search can still find lower ones. A sputtered or ALD film isn't made so, and its structure may differ.", "known_errors": "Against PySCF's r²SCAN with all electrons in 11 small molecules, the gradients at In, Ga and Zn were on average 10 to 12% too small with the usual potentials, and 2 to 4% with semicore ones, which free the next s and p shells. With either they were about 4% too small at O, and 3% too large at H. In four cells of amorphous InGaZnO₄, semicore potentials raised In's by 10%, Ga's by 9% and Zn's by 4%. No value here is corrected for that. In five defects' cells with the usual potentials, a cutoff of 600 eV or four k-points moved an element's in r²SCAN by under 1% on average. No larger cell was tried, and no second code has repeated a film.", "lab_check": "Against seven measured couplings of Zn, Ga and O in crystalline oxides and hydroxides, r²SCAN's median miss was 20%, which misses our bar of 15%, LAK's 20% and HSE06's 18%. r²SCAN's were 20 to 26% too small at three Ga, 43% at the one Zn, and up to 17% too large at three O. With semicore potentials, which we tried afterwards, its median miss was 18%. We found none at In or H, or in a film.", "series": "Quadrupole couplings: oxygen vacancies in amorphous In₂O₃", "cell": {"name": "cell 2, site 110", "atoms_with_no_defect": "In72 O108", "side_Å": 13.55, "film's_density_g/cm³": 6.77}, "charge": "+2", "metals_about_the_vacant_site_in_the_perfect_film": "In3", "atoms_within_4_Å_of_the_defect_or_described_below,_by_their_numbers_in_this_cell,_xyz_in_Å": "the vacant site: 0.00 0.00 0.00; O 156: 0.55 1.18 -1.55; In 51: 1.27 0.76 1.55; In 15: -0.14 -0.69 -2.44; O 122: 1.62 -1.37 1.97; O 132: -2.93 -0.24 0.45; O 177: -0.28 0.44 3.00; O 163: 2.64 1.70 0.16; O 105: -1.54 -2.13 -1.76; O 100: -1.87 0.66 -2.59; O 77: -1.32 -2.23 2.03; In 54: -1.38 -3.04 0.15; O 164: 0.61 -3.27 -0.30; In 67: -1.08 2.58 -1.87; In 34: -2.36 0.21 2.61; O 98: 0.94 2.92 1.83; O 79: -2.49 2.38 1.70; In 60: -3.21 -0.86 -1.96; O 162: -0.32 3.94 -0.48; In 53: 1.75 3.58 -0.17", "about_this_form": ["The film doesn't go back once this defect is undone, so its changes include a lasting rearrangement."], "nuclei": [{"nucleus": "¹⁷O of atom 177", "is": "the most changed O within 4 Å", "neighbours_(and_how_many_O_each_metal_has)": "In at 2.13 Å (6 O), In at 2.15 Å (5 O), In at 2.18 Å (6 O), In at 2.43 Å (5 O)", "from_the_defect_Å": 3.04, "in_the_perfect_film": "In at 2.18 Å (7 O), In at 2.18 Å (6 O), In at 2.26 Å (5 O), In at 2.28 Å (6 O)", "moved_from_there_Å": 0.26, "in_the_perfect_film_in_r²SCAN": {"C_Q_MHz": 1.0, "η": 0.76}, "C_Q_MHz": {"r²SCAN": -1.77, "LAK": 1.71, "HSE06": -1.88}, "η": {"r²SCAN": 0.98, "LAK": 0.9, "HSE06": 0.92}}, {"nucleus": "¹¹⁵In of atom 51", "is": "the most changed metal within 4 Å", "neighbours": "O at 2.14, 2.15, 2.17, 2.20 and 2.20 Å; nearest metal In at 3.12 Å", "from_the_defect_Å": 2.14, "in_the_perfect_film": "O at 2.03, 2.15, 2.21, 2.26, 2.28 and 2.32 Å; nearest metal In at 3.20 Å", "moved_from_there_Å": 0.15, "in_the_perfect_film_in_r²SCAN": {"C_Q_MHz": -260, "η": 0.7}, "C_Q_MHz": {"r²SCAN": 189, "LAK": 185, "HSE06": 206}, "η": {"r²SCAN": 0.96, "LAK": 0.96, "HSE06": 0.95}}], "other_atoms_within_4_Å": {"columns": "the atom (and its neighbours), its distance from the defect in Å, C_Q in MHz in the perfect film in r²SCAN, the same here in r²SCAN, LAK and HSE06, and η here in r²SCAN", "rows": ["O 156 (In3, was In4) 2.03 -2.62 3.78 3.75 -3.89 1.00", "In 15 (5 O) 2.54 -119 353 345 371 0.56", "O 122 (In4) 2.89 -2.58 -4.00 -3.79 -4.18 0.04", "O 132 (In4, was In5) 2.97 1.78 2.17 2.00 2.27 0.66", "O 163 (In4) 3.15 2.50 3.00 2.88 3.11 0.58", "O 105 (In3, was In4) 3.16 1.09 -2.93 -2.78 -3.05 0.79", "O 100 (In4) 3.27 -2.84 2.75 -2.49 3.01 0.97", "O 77 (In3, was In4) 3.29 2.00 -4.48 -4.20 -4.70 0.60", "In 54 (4 O, was 5 O) 3.34 268 201 198 214 0.51", "O 164 (In3) 3.34 5.42 4.18 3.71 4.49 0.42", "In 67 (5 O) 3.37 343 293 288 308 0.23", "In 34 (6 O, was 7 O) 3.52 123 -153 -153 -160 0.86", "O 98 (In4) 3.57 -2.22 1.56 1.45 1.67 0.49", "O 79 (In4) 3.84 -3.12 -3.37 -3.14 -3.58 0.46", "In 60 (6 O) 3.86 -98 166 165 173 0.52", "O 162 (In3, was In4) 3.98 1.87 2.73 -2.50 2.91 0.96", "In 53 (5 O, was 6 O) 3.99 188 98 98 102 0.25"]}, "run_times": ["r²SCAN ground state, with core levels and field gradients, in VASP, 2 runs (179 to 180 atoms): 587 to 688 s each on 16 vCPUs (AMD EPYC).", "LAK ground state, with core levels and field gradients, in VASP (179 atoms): 772 s on 16 vCPUs (AMD EPYC).", "HSE06 ground state, with core levels and field gradients, in VASP (179 atoms): 2,694 s on 16 vCPUs (AMD EPYC)."]}